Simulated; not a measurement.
{"series": "Core levels after adsorption of SiHMe3 on Ru(0001)", "what_changes": "how the surface is ended", "about": "These values are gathered from the members' own records, and the series may have further members that aren't given here. A pair of members is compared in the methods that have both. The methods disagree on it if two put it in opposite orders, each by more than any stated margin, and it's otherwise too close to tell if one is within that margin. Signs are counted likewise. A percentage is null where the mean size is within the margin. Agreement between methods doesn't show that they're right.", "quantities": [{"quantity": "Si 2p3/2 binding energy from the Fermi level, in eV", "methods_and_checks": ["Plane-wave PAW DFT in VASP 6.6.1, as the difference of total energies with and without a core hole, corrected on a surface for the hole's periodic images. Each functional takes the same structure, which r²SCAN+rVV10 in our DFT code relaxed, mostly from a learned potential's proposal. Each element's binding energies are tied to one measured line, so the functionals' agreement on their size shows little, and it's their changes between members that test them. The runs have a frozen core, and on our test molecules r²SCAN's 2p shifts of Al, Si, P and S were on average 6 to 7% larger than all-electron PySCF's, by up to 0.6 eV, and some metals' were off by as large a share or more. A small shift whose initial- and final-state parts nearly cancel can be off by a larger one. A member with unlike atoms of an element gives the sort that its note names. Unless the quantity names an element, that atom can be of another element from one member to the next, as the one that binds comes first. Outside metals each face has its own zero, its vacuum level, so a change of binding energy between faces includes that of their potentials, and spectra wouldn't show it as it stands. Members can differ in their site and coverage, and their own records have the known errors."], "members": [{"member": "bare Ru(0001)", "note": "2p3/2 of Si in SiHMe3, bonded to H and 3 C; its sort is unchecked against measurements", "r²SCAN": 100.15, "RPBE": 100.16, "PBEsol": 100.02}, {"member": "Ru(0001), with a quarter layer of O in hcp hollows (2×2)", "note": "2p3/2 of Si in SiHMe3, bonded to H and 3 C; its sort is unchecked against measurements", "r²SCAN": 100.35, "RPBE": 100.34, "PBEsol": 100.28}], "agreement": {"margin": 0.1, "all methods": {"on_each_member's_sign": {"agree": 2, "disagree": 0}, "on_each_pair's_order": {"agree": 1, "disagree": 0}}, "RPBE against r²SCAN": {"on_each_member's_sign": {"agree": 2, "disagree": 0}, "on_each_pair's_order": {"agree": 1, "disagree": 0}, "mean_difference": 0.0, "mean_absolute_difference_as_percent_of_the_mean_size": 0.0, "mean_absolute_difference_in_changes_between_members_as_percent_of_their_mean_size": 10.0}, "PBEsol against r²SCAN": {"on_each_member's_sign": {"agree": 2, "disagree": 0}, "on_each_pair's_order": {"agree": 1, "disagree": 0}, "mean_difference": -0.1, "mean_absolute_difference_as_percent_of_the_mean_size": 0.1, "mean_absolute_difference_in_changes_between_members_as_percent_of_their_mean_size": 30.0}}}, {"quantity": "shift from free SiHMe3's Si bonded to H and 3 C, in eV", "methods_and_checks": ["Plane-wave PAW DFT in VASP 6.6.1, as the difference of total energies with and without a core hole, corrected on a surface for the hole's periodic images. Each functional takes the same structure, which r²SCAN+rVV10 in our DFT code relaxed, mostly from a learned potential's proposal. Each element's binding energies are tied to one measured line, so the functionals' agreement on their size shows little, and it's their changes between members that test them. The runs have a frozen core, and on our test molecules r²SCAN's 2p shifts of Al, Si, P and S were on average 6 to 7% larger than all-electron PySCF's, by up to 0.6 eV, and some metals' were off by as large a share or more. A small shift whose initial- and final-state parts nearly cancel can be off by a larger one. A member with unlike atoms of an element gives the sort that its note names. Unless the quantity names an element, that atom can be of another element from one member to the next, as the one that binds comes first. Outside metals each face has its own zero, its vacuum level, so a change of binding energy between faces includes that of their potentials, and spectra wouldn't show it as it stands. Members can differ in their site and coverage, and their own records have the known errors."], "members": [{"member": "bare Ru(0001)", "note": "2p3/2 of Si in SiHMe3, bonded to H and 3 C; counted from free SiHMe3's Si bonded to H and 3 C; its sort is unchecked against measurements", "r²SCAN": -0.77, "RPBE": -0.9, "PBEsol": -0.8}, {"member": "Ru(0001), with a quarter layer of O in hcp hollows (2×2)", "note": "2p3/2 of Si in SiHMe3, bonded to H and 3 C; counted from free SiHMe3's Si bonded to H and 3 C; its sort is unchecked against measurements", "r²SCAN": -0.41, "RPBE": -0.56, "PBEsol": -0.41}], "agreement": {"margin": 0.1, "all methods": {"on_each_member's_sign": {"agree": 2, "disagree": 0}, "on_each_pair's_order": {"agree": 1, "disagree": 0}}, "RPBE against r²SCAN": {"on_each_member's_sign": {"agree": 2, "disagree": 0}, "on_each_pair's_order": {"agree": 1, "disagree": 0}, "mean_difference": -0.14, "mean_absolute_difference_as_percent_of_the_mean_size": 23.7, "mean_absolute_difference_in_changes_between_members_as_percent_of_their_mean_size": 5.6}, "PBEsol against r²SCAN": {"on_each_member's_sign": {"agree": 2, "disagree": 0}, "on_each_pair's_order": {"agree": 1, "disagree": 0}, "mean_difference": -0.015, "mean_absolute_difference_as_percent_of_the_mean_size": 2.5, "mean_absolute_difference_in_changes_between_members_as_percent_of_their_mean_size": 8.3}}}, {"quantity": "C 1s binding energy from the Fermi level, in eV", "methods_and_checks": ["Plane-wave PAW DFT in VASP 6.6.1, as the difference of total energies with and without a core hole, corrected on a surface for the hole's periodic images. Each functional takes the same structure, which r²SCAN+rVV10 in our DFT code relaxed, mostly from a learned potential's proposal. Each element's binding energies are tied to one measured line, so the functionals' agreement on their size shows little, and it's their changes between members that test them. The runs have a frozen core, and on our test molecules r²SCAN's 2p shifts of Al, Si, P and S were on average 6 to 7% larger than all-electron PySCF's, by up to 0.6 eV, and some metals' were off by as large a share or more. A small shift whose initial- and final-state parts nearly cancel can be off by a larger one. A member with unlike atoms of an element gives the sort that its note names. Unless the quantity names an element, that atom can be of another element from one member to the next, as the one that binds comes first. Outside metals each face has its own zero, its vacuum level, so a change of binding energy between faces includes that of their potentials, and spectra wouldn't show it as it stands. Members can differ in their site and coverage, and their own records have the known errors."], "members": [{"member": "bare Ru(0001)", "note": "1s of C in SiHMe3, bonded to 3 H and Si; the mean of 2 at 283.94 and 1 at 283.50 in r²SCAN; its sort is unchecked against measurements", "r²SCAN": 283.79, "RPBE": 283.84, "PBEsol": 283.72}, {"member": "Ru(0001), with a quarter layer of O in hcp hollows (2×2)", "note": "1s of C in SiHMe3, bonded to 3 H and Si; its sort is unchecked against measurements", "r²SCAN": 284.13, "RPBE": 284.22, "PBEsol": 284.09}], "agreement": {"margin": 0.1, "all methods": {"on_each_member's_sign": {"agree": 2, "disagree": 0}, "on_each_pair's_order": {"agree": 1, "disagree": 0}}, "RPBE against r²SCAN": {"on_each_member's_sign": {"agree": 2, "disagree": 0}, "on_each_pair's_order": {"agree": 1, "disagree": 0}, "mean_difference": 0.07, "mean_absolute_difference_as_percent_of_the_mean_size": 0.0, "mean_absolute_difference_in_changes_between_members_as_percent_of_their_mean_size": 11.8}, "PBEsol against r²SCAN": {"on_each_member's_sign": {"agree": 2, "disagree": 0}, "on_each_pair's_order": {"agree": 1, "disagree": 0}, "mean_difference": -0.055, "mean_absolute_difference_as_percent_of_the_mean_size": 0.0, "mean_absolute_difference_in_changes_between_members_as_percent_of_their_mean_size": 8.8}}}, {"quantity": "shift from free SiHMe3's C bonded to 3 H and Si, in eV", "methods_and_checks": ["Plane-wave PAW DFT in VASP 6.6.1, as the difference of total energies with and without a core hole, corrected on a surface for the hole's periodic images. Each functional takes the same structure, which r²SCAN+rVV10 in our DFT code relaxed, mostly from a learned potential's proposal. Each element's binding energies are tied to one measured line, so the functionals' agreement on their size shows little, and it's their changes between members that test them. The runs have a frozen core, and on our test molecules r²SCAN's 2p shifts of Al, Si, P and S were on average 6 to 7% larger than all-electron PySCF's, by up to 0.6 eV, and some metals' were off by as large a share or more. A small shift whose initial- and final-state parts nearly cancel can be off by a larger one. A member with unlike atoms of an element gives the sort that its note names. Unless the quantity names an element, that atom can be of another element from one member to the next, as the one that binds comes first. Outside metals each face has its own zero, its vacuum level, so a change of binding energy between faces includes that of their potentials, and spectra wouldn't show it as it stands. Members can differ in their site and coverage, and their own records have the known errors."], "members": [{"member": "bare Ru(0001)", "note": "1s of C in SiHMe3, bonded to 3 H and Si; the mean of 2 at -0.94 and 1 at -1.38 in r²SCAN; counted from free SiHMe3's C bonded to 3 H and Si; its sort is unchecked against measurements", "r²SCAN": -1.09, "RPBE": -1.2, "PBEsol": -1.1}, {"member": "Ru(0001), with a quarter layer of O in hcp hollows (2×2)", "note": "1s of C in SiHMe3, bonded to 3 H and Si; counted from free SiHMe3's C bonded to 3 H and Si; its sort is unchecked against measurements", "r²SCAN": -0.58, "RPBE": -0.67, "PBEsol": -0.59}], "agreement": {"margin": 0.1, "all methods": {"on_each_member's_sign": {"agree": 2, "disagree": 0}, "on_each_pair's_order": {"agree": 1, "disagree": 0}}, "RPBE against r²SCAN": {"on_each_member's_sign": {"agree": 2, "disagree": 0}, "on_each_pair's_order": {"agree": 1, "disagree": 0}, "mean_difference": -0.1, "mean_absolute_difference_as_percent_of_the_mean_size": 12.0, "mean_absolute_difference_in_changes_between_members_as_percent_of_their_mean_size": 3.9}, "PBEsol against r²SCAN": {"on_each_member's_sign": {"agree": 2, "disagree": 0}, "on_each_pair's_order": {"agree": 1, "disagree": 0}, "mean_difference": -0.01, "mean_absolute_difference_as_percent_of_the_mean_size": 1.2, "mean_absolute_difference_in_changes_between_members_as_percent_of_their_mean_size": 0.0}}}, {"quantity": "shift from the substrate's own line, of a surface atom that the species has changed, in eV", "methods_and_checks": ["Plane-wave PAW DFT in VASP 6.6.1, as the difference of total energies with and without a core hole, corrected on a surface for the hole's periodic images. Each functional takes the same structure, which r²SCAN+rVV10 in our DFT code relaxed, mostly from a learned potential's proposal. Each element's binding energies are tied to one measured line, so the functionals' agreement on their size shows little, and it's their changes between members that test them. The runs have a frozen core, and on our test molecules r²SCAN's 2p shifts of Al, Si, P and S were on average 6 to 7% larger than all-electron PySCF's, by up to 0.6 eV, and some metals' were off by as large a share or more. A small shift whose initial- and final-state parts nearly cancel can be off by a larger one. A member with unlike atoms of an element gives the sort that its note names. Unless the quantity names an element, that atom can be of another element from one member to the next, as the one that binds comes first. Outside metals each face has its own zero, its vacuum level, so a change of binding energy between faces includes that of their potentials, and spectra wouldn't show it as it stands. Members can differ in their site and coverage, and their own records have the known errors."], "members": [{"member": "bare Ru(0001)", "note": "3d5/2 of surface Ru bonded to H and 9 Ru; its sort is unchecked against measurements", "r²SCAN": -0.31, "RPBE": -0.31, "PBEsol": -0.27}, {"member": "Ru(0001), with a quarter layer of O in hcp hollows (2×2)", "note": "3d5/2 of surface Ru bonded to H and 9 Ru; its sort is unchecked against measurements", "r²SCAN": -0.37, "RPBE": -0.35, "PBEsol": -0.33}], "agreement": {"margin": 0.1, "all methods": {"on_each_member's_sign": {"agree": 2, "disagree": 0}, "on_each_pair's_order": {"agree": 0, "disagree": 0, "too_close_to_tell": 1}}, "RPBE against r²SCAN": {"on_each_member's_sign": {"agree": 2, "disagree": 0}, "on_each_pair's_order": {"agree": 0, "disagree": 0, "too_close_to_tell": 1}, "mean_difference": 0.01, "mean_absolute_difference_as_percent_of_the_mean_size": 2.9, "mean_absolute_difference_in_changes_between_members_as_percent_of_their_mean_size": null}, "PBEsol against r²SCAN": {"on_each_member's_sign": {"agree": 2, "disagree": 0}, "on_each_pair's_order": {"agree": 0, "disagree": 0, "too_close_to_tell": 1}, "mean_difference": 0.04, "mean_absolute_difference_as_percent_of_the_mean_size": 11.8, "mean_absolute_difference_in_changes_between_members_as_percent_of_their_mean_size": null}}}]}